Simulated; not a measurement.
{"formula": "NaHF2", "space_group": "Pnnm", "property": "effective masses", "method": {"name": "r²SCAN without spin–orbit coupling or phonons, as the bare bands' conductivity masses, averaged over each edge's carriers at 300 K", "program": "The DFT code and BoltzTraP2 26.3.1", "known_error": "We have no test on bands as narrow as its holes', whose masses depend strongly on the functional, and whose real carriers often hop as small polarons, while in our tests the electrons' masses of 12 semiconductors were 8% off HSE06's."}, "notes": ["A carrier's mass is the harmonic mean over directions.", "The distance to the next band is the least at one k-point, among the states within 0.1 eV of the edge.", "Coordinates of k are in the reciprocal axes of the conventional cell.", "The remaining notes are on the crystal's structure and ground state.", "The gap of a halide in r²SCAN is typically 25 to 35% too narrow, by our tests."], "caution": "Some of these results are doubtful; see the notes after them.", "values": {"electron_mass_mₑ": 0.6, "electron_masses_by_direction_mₑ": {"along a": 0.59, "along b": 0.6, "along c": 0.61}, "electron_density_of_states_mass_mₑ": 0.6, "effective_density_of_conduction_states_at_300_K_per_cm3": 1.2e+19, "conduction_bottom_at": "Γ", "distance_to_the_next_conduction_band_eV": 4.51, "hole_mass_mₑ": 13, "hole_masses_by_direction_mₑ": {"along c": 5.2, "along a": 38, "along b": 49}, "hole_density_of_states_mass_mₑ": 30, "effective_density_of_valence_states_at_300_K_per_cm3": 4.1e+21, "valence_top_at": "near k = (0.41, 0, 0)", "distance_to_the_next_valence_band_eV": 0.0}, "structure": {"cell": {"a": 4.689, "b": 5.495, "c": 3.378}, "sites": [["Na", "2a", 0, 0, 0], ["H", "2c", 0, 0.5, 0], ["F", "4g", 0.1989, 0.3819, 0]], "relaxed_in": "r²SCAN", "starting_structure": "a calculated one from the Materials Cloud three-dimensional crystals database, as copied in the data set Massive Atomic Diversity"}, "ground_state": {"method": "r²SCAN", "program": "dft", "energy_above_hull_meV_per_atom": 0, "magnetic_order": "none"}, "notes_on_the_results": {"notes": ["HSE06 puts the valence top at Γ, so the holes' masses may differ from these."]}, "run_times": {"this_property": ["r²SCAN single point with band energies, 6 runs (8 atoms, 120 k-points): from 4 s (bands at 1 k-point) to 11 s (bands at 320 k-points) on 4 vCPUs (AMD EPYC), summing to 49 s.", "BoltzTraP2, band interpolation and Boltzmann transport (8 atoms, 8 bands, 615 irreducible k-points): 14 s on 4 vCPUs (AMD EPYC).", "Together these used 4.2 vCPU-minutes."]}}